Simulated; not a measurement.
{"formula": "TbHoO2(CN2)", "space_group": "P3m1", "property": "relaxed structure and formation energy", "method": {"name": "r²SCAN", "program": "our DFT code", "known_error": "On compounds of trivalent lanthanides with 4f in the core in our tests, it missed measured volumes by 1.5% and five formation enthalpies by 0.1 eV per atom on average. Its competing phases and elements may have used any of our builds. Put on one zero, their energies agreed within 0.13 meV per atom in nine of ten, but about one magnetic run in fifty ended in another state."}, "notes": ["A learned potential took the relaxation's first steps, and DFT finished it. No distortion of lower symmetry was looked for, except any that an order of spins or orbitals brings, so the crystal may be unstable against one.", "The hull is built from a list of measured and predicted phases of these elements, in the same method. Most of those were relaxed by a learned potential and then loosely by DFT, which in a few left the potential's cell as it was.", "A label such as O1 counts that element's sites, in the structure's order.", "Our list of phases has no other structure of this formula, so none was compared.", "Tb and Ho are calculated as trivalent, with their 4f electrons held in the core, so those moments and levels are left out. Their PAW files are pslibrary's, regenerated with an added f projector that was set by agreement with VASP.", "Holding 4f in the core leaves false steps in formation energy from one lanthanide to the next. In our tests against measurement, and relative to La₂O₃, the sesquioxides in plain r²SCAN are bound too weakly by 0.4 eV for each Pr, 0.25 for Nd and 0.1 for Sm, and too strongly by up to 0.1 for Tb to Er and 0.2 for Tm. Gd's and Lu's, with 4f in the valence, are 0.15 and 0.2 too weak on that scale. The steps are smaller in alloys. The energy above the hull mostly cancels these steps. A frozen 4f shell overstates the lanthanides' contraction. In our r²SCAN tests against measured cells, insulators' volumes were typically 2% too large with Pr or Nd and 1 to 2% too small with Dy to Tm, against 0.5% too large with Y, La or Lu. Tb's filled 4f level can really lie above the anions' bands, and narrow the gap greatly. Tb₂O₃'s measured optical gap is 3.8 eV (quoted by Gillen et al., arXiv:1208.0503), while in our test HSE06 gave 5.1 with Tb's 4f shell frozen.", "The gap in r²SCAN is usually too narrow, unless a real 4f level lies inside it."], "values": {"formation_energy_eV_per_atom": -2.429, "energy_above_hull_meV_per_atom": 1, "band_gap_eV": 4.34, "gap_is_direct": true, "least_direct_gap_eV": 4.34, "density_g_per_cm3": 6.77, "volume_Å3_per_atom": 13.86, "magnetic_order_without_4f_moments": "none", "dimensions_of_bonding": 3, "is_polar": true, "nearest_neighbours_Å": {"C–N": 1.23, "Ho–O": 2.22, "Tb–O": 2.23}, "neighbours": {"Tb": "4 O (3 at 2.23 and 1 at 2.30 Å) and 3 N at 2.57 Å", "Ho": "4 O (3 at 2.22 and 1 at 2.26 Å) and 3 N at 2.56 Å", "C": "2 N at 1.23 Å (180° apart)", "O1": "3 Ho at 2.22 Å and 1 Tb at 2.30 Å", "O2": "3 Tb at 2.23 Å and 1 Ho at 2.26 Å", "N1": "1 C at 1.23 Å and 3 Ho at 2.56 Å", "N2": "1 C at 1.23 Å and 3 Tb at 2.57 Å"}, "shortest_distances_of_other_pairs_Å": {"Tb–Ho": 3.6, "Tb–Tb": 3.71, "Ho–Ho": 3.71}, "lowest_mixture_of_other_formulas": [{"formula": "Ho2O2(CN2)", "space_group": "P-3m1", "share_of_atoms": 0.5, "formation_energy_eV_per_atom": -2.448, "structure_is_from": "the Materials Project"}, {"formula": "Tb2O2(CN2)", "space_group": "P-3m1", "share_of_atoms": 0.5, "formation_energy_eV_per_atom": -2.412, "structure_is_by_analogy": true}], "energy_above_that_mixture_meV_per_atom": 1}, "structure": {"cell": {"a": 3.707, "c": 8.156}, "sites": [["Tb", "1a", 0, 0, 0], ["Ho", "1b", "1/3", "2/3", 0.3543], ["C", "1c", "2/3", "1/3", 0.6759], ["O", "1a", 0, 0, 0.2822], ["O", "1b", "1/3", "2/3", 0.077], ["N", "1c", "2/3", "1/3", 0.5255], ["N", "1c", "2/3", "1/3", 0.8264]], "relaxed_in": "r²SCAN", "before_relaxation": {"source": "a calculated one from the Open Quantum Materials Database", "space_group": "P3m1", "cell": {"a": 3.705, "c": 8.136}, "sites": [["Tb", "1a", 0, 0, 0], ["Ho", "1b", "1/3", "2/3", 0.3545], ["C", "1c", "2/3", "1/3", 0.6768], ["O", "1a", 0, 0, 0.2827], ["O", "1b", "1/3", "2/3", 0.0767], ["N", "1c", "2/3", "1/3", 0.5252], ["N", "1c", "2/3", "1/3", 0.8284]]}}, "notes_on_the_results": {"notes": ["Through its 4 O and 3 N, Tb shares edges with 6 Tb and 3 Ho. Through its 4 O and 3 N, Ho shares edges with 3 Tb and 6 Ho. That count leaves out C.", "The formation energy is relative to hcp Tb (taken without spin, though weak 5d moments would lower that metal by about 20 meV per atom in r²SCAN with 4f frozen), hcp Ho (taken without spin, though weak 5d moments would lower that metal by about 20 meV per atom in r²SCAN with 4f frozen), graphite, O₂ molecules and N₂ molecules.", "No moments survive from a start with parallel spins.", "The band gap is direct, at Γ. The valence bands are as high at a point near k = (0.06, 0, 0.1), to within 0.01 eV. Here k is in the reciprocal axes of the conventional cell."]}, "run_times": {"relaxation_and_ground_state": ["The learned potential PET-OMat, first guess at the structure, which DFT may not use (7 atoms): 10 s on 4 vCPUs (AMD EPYC).", "Our DFT code, r²SCAN single point, 2 runs (7 atoms): 8 s (108 k-points, spin-polarised) and 10 s (450 k-points) on 4 vCPUs (Intel Xeon).", "Our DFT code, r²SCAN relaxation (7 atoms, 108 k-points, 6 steps): 9 s on 4 vCPUs (Intel Xeon).", "Our DFT code, r²SCAN single point with band energies, 5 runs (7 atoms, 108 k-points): from 5 s (bands at 4 k-points) to 10 s (bands at 99 k-points) on 4 vCPUs, summing to 33 s.", "Together these used 4.7 vCPU-minutes."]}}